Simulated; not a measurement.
{"formula": "Bi10O12(SeO4)3", "space_group": "C2", "property": "point defect", "of": {"defect": "Pb on Bi's site", "site": ["Bi", "4c", 0.2412, 0.4961, 0.8152]}, "method": {"name": "r²SCAN supercell at one k-point, searched from several starting structures in PBEsol, relaxed in VASP, given its energies by single points in our DFT code, corrected for its size, and set against HSE06's band edges", "program": "VASP 6.6.1 for the supercells' structures, with our DFT code for their energies, our DFT code for the band edges and the permittivity, and pydefect 0.10.1 for the correction", "known_error": "Twenty-four acceptors' levels were 0.26 eV from measured ones on average, and mostly too deep; formation energies were 0.5 eV off for Schottky and Frenkel pairs, nearly all in halides, and a like calculation of neutral oxygen vacancies was 0.8 eV off. All those tests but the oxygen vacancies' had VASP's energies for the supercells, and not our DFT code's. The cells weren't relaxed again in our DFT code, which would usually change the energies only slightly."}, "notes": ["Only the nearest neighbours are listed, so longer bonds may be left out. In such a compound of Bi, HSE06's gap may be too wide as well as too narrow, and the levels' depths err with it. The edges' error also passes into the formation energies of charged states, and of those with a shallow or localised carrier.", "The remaining notes are on the crystal's structure and ground state.", "With spin–orbit coupling a gap in r²SCAN is usually too narrow, so it needn't be nearer the real one than the gap without."], "caution": "Some of these results are doubtful; see the notes after them.", "structure": {"cell": {"a": 23.791, "b": 5.706, "c": 8.502, "beta": 97}, "sites": [["Bi", "4c", 0.0347, 0, 0.3156], ["Bi", "4c", 0.077, 0.4985, 0.5877], ["Bi", "4c", 0.1463, 0.4959, 0.2398], ["Bi", "4c", 0.1933, 0.9236, 0.5443], ["Bi", "4c", 0.2412, 0.4961, 0.8152], ["Se", "2a", 0, 0.4875, 0], ["Se", "4c", 0.1304, 0.9728, 0.9177], ["O", "2b", 0, 0.2064, 0.5], ["O", "2b", 0, 0.7231, 0.5], ["O", "4c", 0.0201, 0.3278, 0.8553], ["O", "4c", 0.0526, 0.6543, 0.079], ["O", "4c", 0.0798, 0.9031, 0.7759], ["O", "4c", 0.1007, 0.274, 0.3942], ["O", "4c", 0.1077, 0.7578, 0.4154], ["O", "4c", 0.1127, 0.0972, 0.0794], ["O", "4c", 0.1686, 0.7366, 0.9735], ["O", "4c", 0.1739, 0.1518, 0.8371], ["O", "4c", 0.1771, 0.5726, 0.6336], ["O", "4c", 0.2207, 0.7593, 0.3395], ["O", "4c", 0.2235, 0.2758, 0.3129]], "relaxed_in": "r²SCAN", "starting_structure": "a guess, made by putting other elements into another crystal's structure, and relaxing or resizing it with learned potentials"}, "values": {"host_band_gap_eV": 3.91, "stable_charges": [2, -1], "further_charges_may_be_stable": true, "transition_levels": [{"charges": "+2/-1", "above_valence_band_eV": 0.96, "below_conduction_band_eV": 2.94}], "formation_energy_with_fermi_level_at_valence_band_top_eV": {"+2": -0.95, "+1": 0.1, "-1": 1.95}, "formation_energy_with_fermi_level_in_mid_gap_eV": -0.01, "growth_for_these_energies": {"chemical_potentials_from_elements_at_0_K_eV": {"Pb": -1.98, "Bi": -2.31}, "in_equilibrium_with": ["solid Bi₁₄O₂₀(SeO₄) (structure by analogy)", "solid Bi₂O₂(SeO₃) from the Materials Project", "solid Pb₂O(SeO₄) (structure by analogy)"]}, "unpaired_electrons": {"+2": 1, "-1": 0}}, "ground_state": {"method": "r²SCAN", "program": "our DFT code", "energy_above_hull_meV_per_atom": 0, "magnetic_order": "none"}, "notes_on_the_results": {"notes": ["Charges from +3 to −1 were calculated, in a supercell of 74 atoms whose images lie 10.2 Å apart. There, at one mean-value k-point, away from Γ, VASP relaxed 19 defect structures with PBEsol, and then, with r²SCAN, the best at each charge that the defect held. A relaxation stops, often at its first step in the second functional, once it is predicted to gain under 4 meV more in the first or 8 meV in the second, and that gain is counted. One that runs out of steps may have up to 50 meV left. The size correction (after Kumagai and Oba) uses a static permittivity of 20 to 44 by axis. Of three sites it is on the one that is lowest at a charge of −1, by 0.21 and 0.26 eV in PBEsol. Its other charges were started only there, and on another site its levels may differ. Of the five sites that Bi has, only three were calculated.", "Aligned by the mean electrostatic potential, HSE06's valence-band top lies 0.51 eV below r²SCAN's, and its conduction-band bottom 0.29 eV above r²SCAN's, whose gap is 3.10 eV with the supercell's settings. These values leave out spin–orbit coupling, which narrows the ground state's gap by 0.28 eV. Unless it is said below, a deep level stays put while those edges move, so its depth changes by that edge's shift.", "The formation energies and levels are from single points in our DFT code with r²SCAN, at the same k-point, on the structures that VASP relaxed: the perfect cell's and the defect's at charges of +3, +2, +1, 0 and −1, and also as the trapped hole distorts it. The elements' energies are our DFT code's too, as the chemical potentials are. The structures, the spins, the orbitals that decide which states count and the relaxation that follows a capture are VASP's. So are r²SCAN's own gap and band edges above.", "The level (+2/−1) takes more than one electron at once (negative U), and there the charge +1 lies 0.09 eV higher and 0 lies 0.25 eV higher with its hole self-trapped (and its self-interaction taken out).", "At a charge of −1, it has 4 O at 2.21 to 2.62 Å, where Bi had 4 O at 2.08 to 2.56 Å. At a charge of +2, with one unpaired electron and 85% of the atoms' spin on two O, it has 6 O at 2.31 to 2.74 Å, where Bi had 5 O at 2.08 to 2.69 Å, and lies 0.7 Å off the site, and one O atom has moved 1.3 Å off its site, and two O have formed a bond of 1.38 Å.", "By these energies the crystal can't form from O₂ at 1000 K and 1 bar (−1.10 eV for O), so the growth that needs the least of that gas is taken, whether or not it is the best.", "The following capture's numbers are only for information, and aren't settled, since one of its two states is never stable. At a charge of 0 the defect can capture an electron from the conduction-band bottom, which frees 3.20 eV. The atoms then move, by 4.4 amu^½ Å in mass-weighted distance, and give 0.95 eV to phonons, so the emission peaks at 2.25 eV. Of that relaxation, 0.33 eV is the correction for the cell's size, mostly for the ions' polarisation beyond it. The motion and its forces are only those within the cell. By the forces that set off that motion, the phonons' mean energy is 49 meV, and so the Huang–Rhys factor is 19. That makes the band 0.51 eV wide at half its height in the cold, and 0.59 eV at 300 K. The two states' parabolas cross 1.3 eV up, which is the classical barrier to capture without light. Any error in HSE06's gap passes into these energies. This capture is at the level (0/−1), 0.71 eV above the valence-band top and 3.20 eV below the conduction-band bottom. That isn't among the levels above, since the state at a charge of 0 misses being stable by 0.25 eV where it comes nearest. In that state the hole traps itself. 35% of its orbital is on one Pb, with 36% in all on three O nearby. The Pb's 4 bonds to O, of 2.21 to 2.62 Å, shorten by between 0.09 and 0.13 Å. The Pb moves 0.21 Å relative to those neighbours. Farther out, one O at 3.04 Å moves most, by 0.29 Å.", "At a charge of +3 at least one starting structure didn't settle, or rearranged the whole cell, and is left out. Spin–orbit coupling is left out, and could move a level in the 6p shell of Pb by half an eV or more, though hardly one in its 6s shell.", "These further numbers aren't settled. A state at a charge of +3 isn't counted, since this method can't put a further, loosely held hole on the same footing as the trapped first one. If it is counted, then by r²SCAN's own states, at +3, +2, +1, 0 and −1, without the trapped one, (+3/+2) lies 0.64 eV above the valence-band top.", "With the Fermi level at the valence-band top, the formation energy is 1.24 eV at a charge of 0. By these runs that charge is never stable.", "With the Fermi level less than 0.47 eV above the valence-band top, or less than 1.96 eV below the conduction-band bottom, its energy is below zero, so it would form until it had pushed the Fermi level back.", "The remaining notes are on the crystal's structure and ground state.", "The ground state's band edges weren't searched for again with spin–orbit coupling, so its gap with that may be too wide.", "Without spin–orbit coupling, a wide gap in r²SCAN of an oxide of Bi is typically within about 10% of the measured edge of absorption."]}, "run_times": {"this_property": ["Our DFT code, r²SCAN single point, 2 runs (37 atoms): 15 s (25 k-points) and 37 s (80 k-points) on 16 vCPUs (AMD EPYC).", "Our DFT code, r²SCAN single point, 7 runs (74 atoms, 1 k-point): from 35 s (charged cell) to 2.8 min (spin-polarised, charged cell) on 4 vCPUs (Intel Xeon), summing to 8.3 min.", "Our DFT code, HSE06 single point with band energies (37 atoms, 15 k-points, bands at 6 k-points): 19 min on 16 vCPUs (Intel Xeon).", "Our DFT code, r²SCAN single point with band energies (37 atoms, 36 k-points, bands at 4 k-points): 30 s on 16 vCPUs (Intel Xeon).", "Our DFT code, r²SCAN DFPT Γ-point phonons, permittivity and Born charges with their ground state (37 atoms, 25 k-points, further k-points of its own for the field's response): 4.6 min on 16 vCPUs (AMD EPYC).", "Our DFT code, r²SCAN DFPT Γ-point phonons with their ground state (37 atoms, 80 k-points): 14 min on 16 vCPUs (AMD EPYC).", "pydefect, finite-size charge corrections, 31 runs: 2 to 3 s each on 4 vCPUs, summing to 68 s.", "Our DFT code, r²SCAN single point with band energies (37 atoms, 36 k-points, bands at 12 k-points): 2.7 min on 4 vCPUs (Intel Xeon).", "Its runs, timed or not, include those on the perfect crystal, and any on an element, but not those behind its hull of competing phases."]}}